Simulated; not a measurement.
{"formula": "Y2Si", "space_group": "P-62m", "property": "optical response and colour of a metal", "method": {"name": "r²SCAN", "program": "dft", "known_error": "In our tests on 21 metals, its reflectance near 633 nm missed the measured one by 4 percentage points in the median, but by 19 to 28 in copper, TiN and AuAl₂, and in an earlier test by 38 in VN."}, "notes": ["The spectrum is that of independent particles, without local fields or spin–orbit coupling. The free electrons' damping isn't calculated, but taken as 0.1 eV. The transitions between bands are smeared by 0.1 eV, and their lifetimes, which would smooth peaks and dips, are left out.", "A reflectance is a flat surface's at normal incidence, and the colour is that of its mirror reflection in daylight. They and ε are means over polarisations. The film is free-standing and has that mean ε, and the sunlight is AM1.5G. The sphere is far smaller than the wavelength, and a value for a range is a mean over photon energy.", "These are the figures of the magnetic order that is given, and can change much with that order. The plasma energy and colour can be far off if the moments are false.", "The lowest plasmon is taken as the first energy at which ε₁ rises through zero with an ε₂ under 2, or under 5 if that zero is sharp. The strongest peak of energy loss can lie far higher. Over 8 eV ε₁ often grazes zero, so the plasmon can be many eV wide, and another zero could have counted. Its energy hasn't been tested against measurement.", "The remaining notes are on the crystal's structure and ground state.", "r²SCAN can give a metal moments that are too large, or that the real one lacks, and can choose the wrong order."], "structure": {"cell": {"a": 7.886, "c": 4.249}, "sites": [["Y", "3f", 0.4094, 0, 0], ["Y", "3g", 0.7454, 0, 0.5], ["Si", "1a", 0, 0, 0], ["Si", "2d", "1/3", "2/3", 0.5]], "relaxed_in": "r²SCAN", "starting_structure": "a calculated one from the Open Quantum Materials Database"}, "values": {"unscreened_plasma_energy_of_free_electrons_eV": 1.99, "least_unscreened_plasma_energy_over_polarisations_eV": 1.39, "polarisation_of_plasmon_and_onset": "along c", "lowest_plasmon_eV": 14.0, "interband_onset_eV": null, "reflectance_percent": {"450 nm": 44, "550 nm": 48, "633 nm": 48, "650 nm": 48}, "permittivity_at_633_nm": {"ε1": 7.4, "ε2": 19}, "interband_ε2": {"0.5 eV": 17, "0.75 eV": 13, "1 eV": 11, "1.25 eV": 11, "1.5 eV": 15, "2 eV": 18, "3 eV": 11, "5 eV": 7.1}, "colour_CIELAB": {"L*": 75, "a*": -2, "b*": 3, "C*": 4}, "sunlight_absorbed_by_an_opaque_piece_percent": 55, "daylight_through_a_10_nm_film_percent": 25, "width_of_hyperbolic_range_eV": 0.0, "absorption_of_a_small_sphere_in_water_um2_per_um3": {"400 to 700 nm": 15, "700 to 1350 nm": 3.9}, "mean_interband_ε2_from_800_to_2500_nm": 12}, "ground_state": {"method": "r²SCAN", "program": "dft", "energy_above_hull_meV_per_atom": 35, "magnetic_order": "ferromagnetic"}, "notes_on_the_results": {"notes": ["The free electrons' plasma energy is 1.99 eV (1.4 across c and 2.8 along c). The plasmon is given for light polarised along c, where the crystal conducts best. That polarisation's ε₁ first rises through zero at 0.74 eV, but with an ε₂ of 10 that is too damped to count as a plasmon. The lowest zero that is sharp, or has little loss, is the plasmon at 14.00 eV.", "Up to 8 eV, the mean ε₂ of the transitions between bands has a local peak of 20 at 1.8 eV. For light polarised along c, the ε₂ of the transitions between bands is already over 1 at 0.3 eV, the lowest energy that is looked at, so no onset is given. A clear window, in which it stays under 1 just above the plasmon, is looked for only where the plasmon lies under 5 eV.", "At 633 nm, depending on the polarisation, it reflects 51% across c and 42% along c, a contrast of 8 points by the unrounded values.", "The absorption of a small sphere of it in water has no strong, clear peak between 0.5 and 5 eV, but rises to 60 μm² per μm³ by 5 eV. The sphere's plasmon needs ε₁ near −3.5 and a small ε₂.", "From 3.50 eV to 4.09 eV, ε₁ is negative for one polarisation and positive for another, and that is the widest of several such stretches. But to count as hyperbolic it has to be larger in size than ε₂ in both, and no such range is 0.05 eV wide. Within that stretch it comes nearest at 3.72 eV, where ε is −2.6 + 11i across c and 3.7 + 11i along c."]}, "run_times": {"this_property": ["r²SCAN single point with independent-particle optics (9 atoms, 588 k-points, 137 bands, k·p interpolation between the k-points, spin-polarised): 67 s on 16 vCPUs (AMD EPYC)."]}}